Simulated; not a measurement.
{"formula": "Nb", "space_group": "Im-3m", "property": "the elastic constants, and the bulk, shear and Young's moduli", "method": {"name": "small strains, starting from the crystal as relaxed in vdW-DF3-opt2", "program": "VASP 6.6.1", "run_in": "vdW-DF3-opt2", "as_run": ["VASP strained the relaxed crystal, in vdW-DF3-opt2."], "in_general": "The cell is strained slightly along each independent direction, its atoms are relaxed, and the elastic constants are read from the stresses, in the ground state's own method and magnetic order. The moduli are Hill's means for a dense polycrystal at 0 K. They say how a perfect crystal gives at first, and nothing of when it yields or breaks. Our DFT code, VASP or ABINIT gives the forces and stresses, and our own scripts fit the constants to them. Outside our DFT code they also relax the atoms, and they correct VASP's stress for its cutoff."}, "notes": ["VASP strained the relaxed crystal, in vdW-DF3-opt2."], "caution": "Some of these results are doubtful; see the notes after them.", "values": {"bulk_modulus_in_GPa": 179, "shear_modulus_in_GPa": 25, "Young's_modulus_in_GPa": 71}, "structure": {"cell": {"a": 3.288}, "sites": [["Nb", "2a", 0, 0, 0]], "relaxed_in": "vdW-DF3-opt2", "starting_structure": "a measured one from the Crystallography Open Database"}, "notes_on_the_results": {"notes": ["Elastic constants in GPa (atoms relaxed under strains of about 2%): C₁₁ = 254, C₁₂ = 142, C₄₄ = 13.4.", "A polycrystal, by Hill's mean: bulk modulus 179 GPa, shear modulus 24.9 GPa, Young's modulus 71.4 GPa, Poisson's ratio 0.43. The crystal is so anisotropic that the mean is only a rough guide, since Reuss's and Voigt's bounds put the shear modulus between 19.3 and 30.6 GPa."]}, "run_times": {"this_calculation": ["The learned potential PET-OMat, finite-difference Hessian to precondition DFT's relaxation, 2 runs (1 atom): 1 s each on 4 vCPUs (AMD EPYC).", "VASP, vdW-DF3-opt2 relaxation in a fixed cell for the elastic constants, 2 runs (1 atom, 29×29×29 k-mesh, 1 step): 2.1 min each on 16 vCPUs (AMD EPYC).", "Together these used 67 vCPU-minutes."]}}